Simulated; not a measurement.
{"formula": "MnF4", "space_group": "Pnma", "property": "electric field gradients and quadrupole couplings", "method": {"name": "r²SCAN+U+rVV10 (U = 1.7 eV on Mn)", "program": "dft", "known_error": "In our tests on 74 crystals, none a known magnet or with a U, 83 quadrupole couplings lay typically 10% from the measured ones, but small ones can be far off, and in four salts with nearly degenerate d orbitals Fe's Mössbauer splittings were mostly 1.6 to 3 times too large."}, "notes": ["The gradients are for atoms at rest. Vzz is the tensor's principal value of largest size. A coupling is the size of eQVzz/h, for the isotope's tabulated quadrupole moment Q (Stone, IAEA, INDC(NDS)-0833, 2021). A site's number counts its element's sites in the structure's order.", "The gradients are those of the magnetic state, whose order, uneven filling of the orbitals or slight distortion can give a site a gradient or an asymmetry that the structure's symmetry forbids. Where it makes a site's atoms differ, the largest is given. An NQR line leaves out the hyperfine field of that order, which would split it.", "The remaining notes are on the crystal's structure and ground state.", "In our tests on five chlorides and bromides, the gap in r²SCAN with a U was up to 1.5 eV too narrow. We have tested no fluoride, whose gap may be several eV too narrow.", "r²SCAN+U+rVV10 can choose the wrong magnetic order, or give one to a crystal that really has none."], "caution": "Some of these results are doubtful; see the notes after them.", "values": {"sites": {"Mn": {"Vzz_1e21_V_per_m2": 7.79, "asymmetry": 0.28, "Vzz_axis": "towards a neighbouring F", "isotope": "55Mn", "quadrupole_coupling_size_MHz": 62.2, "highest_NQR_line_MHz": 18.4}, "F1": {"Vzz_1e21_V_per_m2": -9.7, "asymmetry": 0.98}, "F2": {"Vzz_1e21_V_per_m2": -9.55, "asymmetry": 0.94}, "F3": {"Vzz_1e21_V_per_m2": 17.4, "asymmetry": 0.08}, "F4": {"Vzz_1e21_V_per_m2": 17.6, "asymmetry": 0.32}, "F5": {"Vzz_1e21_V_per_m2": 17.3, "asymmetry": 0.08}}}, "structure": {"cell": {"a": 7.089, "b": 8.039, "c": 9.079}, "sites": [["Mn", "8d", 0.14, 0.0636, 0.2503], ["F", "4c", 0.0916, 0.25, 0.1249], ["F", "4c", 0.188, 0.25, 0.3762], ["F", "8d", 0.0897, 0.5791, 0.1175], ["F", "8d", 0.11, 0.5752, 0.6868], ["F", "8d", 0.1901, 0.576, 0.3864]], "relaxed_in": "r²SCAN+U+rVV10 (U = 1.7 eV on Mn)", "starting_structure": "a guess, made by putting other elements into another crystal's structure, and relaxing or resizing it with learned potentials"}, "ground_state": {"method": "r²SCAN+U+rVV10", "program": "dft", "energy_above_hull_meV_per_atom": 38, "magnetic_order": "antiferromagnetic"}, "notes_on_the_results": {"notes": ["By Löwdin's projections, Mn's d orbitals hold 4.78 electrons, and dxy + dx²−y² − (dxz + dyz)/2 − dz² is +0.15, with z along the axis of Vzz. These counts move charge from anions to cations, so they compare only between sites with like neighbours, and to about 0.03 electron. A positive imbalance makes Vzz more positive, but uneven p orbitals, which aren't counted, often outweigh it.", "Where the asymmetry is near 1, Vzz's sign and axis say little.", "The remaining notes are on the crystal's structure and ground state.", "The crystal lies 38 meV per atom above another structure of this formula, one from the Materials Project in space group I4_1/a."]}, "run_times": {"this_property": ["r²SCAN+U+rVV10 single point with electric field gradients (40 atoms, 72 k-points, spin-polarised): 92 s on 16 vCPUs (AMD EPYC).", "r²SCAN+U+rVV10 single point (40 atoms, 72 k-points, spin-polarised): 1.7 min on 16 vCPUs (AMD EPYC).", "Together these used 52 vCPU-minutes."]}}